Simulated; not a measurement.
{"formula": "MgZr4Zn", "space_group": "P4/mmm", "property": "optical response and colour of a metal", "method": {"name": "r²SCAN", "program": "dft", "known_error": "In our tests on 21 metals, its reflectance near 633 nm missed the measured one by 4 percentage points in the median, but by 19 to 28 in copper, TiN and AuAl₂, and in an earlier test by 38 in VN."}, "notes": ["The spectrum is that of independent particles, without local fields or spin–orbit coupling. The free electrons' damping isn't calculated, but taken as 0.1 eV. The transitions between bands are smeared by 0.1 eV, and their lifetimes, which would smooth peaks and dips, are left out.", "A reflectance is a flat surface's at normal incidence, and the colour is that of its mirror reflection in daylight. They and ε are means over polarisations. The film is free-standing and has that mean ε, and the sunlight is AM1.5G. The sphere is far smaller than the wavelength, and a value for a range is a mean over photon energy.", "The lowest plasmon is taken as the first energy at which ε₁ rises through zero with an ε₂ under 2, or under 5 if that zero is sharp. The strongest peak of energy loss can lie far higher. Over 8 eV ε₁ often grazes zero, so the plasmon can be many eV wide, and another zero could have counted. Its energy hasn't been tested against measurement."], "structure": {"cell": {"a": 3.213, "c": 12.7}, "sites": [["Mg", "1a", 0, 0, 0], ["Zr", "2g", 0, 0, 0.3586], ["Zr", "2h", 0.5, 0.5, 0.1866], ["Zn", "1d", 0.5, 0.5, 0.5]], "relaxed_in": "r²SCAN", "starting_structure": "a calculated one from the Alexandria database"}, "values": {"unscreened_plasma_energy_of_free_electrons_eV": 3.36, "least_unscreened_plasma_energy_over_polarisations_eV": 2.72, "polarisation_of_plasmon_and_onset": "across c", "lowest_plasmon_eV": 15.1, "interband_onset_eV": null, "reflectance_percent": {"450 nm": 58, "550 nm": 56, "633 nm": 60, "650 nm": 60}, "permittivity_at_633_nm": {"ε1": -3.0, "ε2": 24}, "interband_ε2": {"0.5 eV": 54, "0.75 eV": 39, "1 eV": 35, "1.25 eV": 36, "1.5 eV": 30, "2 eV": 23, "3 eV": 15, "5 eV": 6.4}, "plasmonic_quality_−ε1/ε2_at_633_nm": 0.12, "colour_CIELAB": {"L*": 80, "a*": 3, "b*": -1, "C*": 3}, "sunlight_absorbed_by_an_opaque_piece_percent": 41, "daylight_through_a_10_nm_film_percent": 20, "width_of_hyperbolic_range_eV": 0.0, "absorption_of_a_small_sphere_in_water_um2_per_um3": {"400 to 700 nm": 14, "700 to 1350 nm": 4.3}, "mean_interband_ε2_from_800_to_2500_nm": 38}, "ground_state": {"method": "r²SCAN", "program": "dft", "energy_above_hull_meV_per_atom": 24, "magnetic_order": "none"}, "notes_on_the_results": {"notes": ["The free electrons' plasma energy is 3.36 eV (3.6 across c and 2.7 along c). The plasmon is given for light polarised across c, where the crystal conducts best. That polarisation's ε₁ first rises through zero at 0.73 eV, but with an ε₂ of 36 that is too damped to count as a plasmon. The lowest zero that is sharp, or has little loss, is the plasmon at 15.10 eV.", "Up to 8 eV, the mean ε₂ of the transitions between bands has a local peak of 4.8 at 7.4 eV. For light polarised across c, the ε₂ of the transitions between bands is already over 1 at 0.3 eV, the lowest energy that is looked at, so no onset is given. A clear window, in which it stays under 1 just above the plasmon, is looked for only where the plasmon lies under 5 eV.", "At 633 nm, by axis, ε is 1.6 + 25i across c and −12 + 23i along c. Depending on the polarisation, it reflects 56% across c and 67% along c, a contrast of 11 points.", "The absorption of a small sphere of it in water has no strong, clear peak between 0.5 and 5 eV, but rises to 82 μm² per μm³ by 5 eV. The sphere's plasmon needs ε₁ near −3.5 and a small ε₂.", "From 1.67 eV to 2.19 eV, ε₁ is negative for one polarisation and positive for another, and that is the widest of several such stretches. But to count as hyperbolic it has to be larger in size than ε₂ in both, and no such range is 0.05 eV wide. Within that stretch it comes nearest at 1.77 eV, where ε is 2.3 + 26i across c and −3.2 + 35i along c."]}, "run_times": {"this_property": ["r²SCAN single point with independent-particle optics (6 atoms, 484 k-points, 242-point k-mesh for the optics, 94 bands, k·p interpolation between the k-points): 53 s on 4 vCPUs (AMD EPYC)."]}}